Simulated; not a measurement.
{"formula": "TlScCr2O8", "space_group": "P-3m1", "property": "spin–orbit splittings at the band edges", "method": {"name": "r²SCAN with spin–orbit coupling", "program": "dft", "known_error": "In our tests on 11 semiconductors with no atom heavier than tellurium, r²SCAN's split-off energies were typically 5% under the measured ones (in Carrier and Wei, arXiv:cond-mat/0403409), while its gaps are usually too narrow, and its spin splittings have had only one test against measurement (Sakano et al., arXiv:1205.3005)."}, "notes": ["The bands, and so the gap, were made self-consistent with spin–orbit coupling, with no atom moved.", "The crystal has an inversion, which with time reversal keeps every level twofold, so no band's spins are split.", "The remaining notes are on the crystal's structure and ground state.", "In a chromate or an alkali metal's vanadate, the gap in r²SCAN can be too wide, as four were by 15 to 23% in our tests."], "values": {"r²SCAN_gap_without_the_coupling_eV": 2.67, "r²SCAN_gap_with_the_coupling_eV": 2.66, "valence_top_at": "Γ", "conduction_bottom_at": "A", "valence_spin_splitting_meV": 0, "valence_spin_splitting_coefficient_α_eV_Å": 0, "conduction_spin_splitting_meV": 0, "conduction_spin_splitting_coefficient_α_eV_Å": 0}, "structure": {"cell": {"a": 5.571, "c": 7.455}, "sites": [["Tl", "1a", 0, 0, 0], ["Sc", "1b", 0, 0, 0.5], ["Cr", "2d", "1/3", "2/3", 0.2587], ["O", "2d", "1/3", "2/3", 0.0445], ["O", "6i", 0.1712, 0.8288, 0.33]], "relaxed_in": "r²SCAN", "starting_structure": "a calculated one, made by putting other elements into a structure from the Materials Project or the Crystallography Open Database and relaxing it with the learned potential PET-OMat"}, "ground_state": {"method": "r²SCAN", "program": "dft", "energy_above_hull_meV_per_atom": 0, "magnetic_order": "none"}, "notes_on_the_results": {"notes": ["Without the coupling, neither edge is a threefold level that lies clear of the other bands, so no split-off energy is given."]}, "run_times": {"this_property": ["r²SCAN+SOC single point with band energies (12 atoms, 48 k-points, with a search for the band edges over many further k-points): 10 s on 16 vCPUs (Intel Xeon)."]}}